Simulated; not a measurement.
{"material": "amorphous SiO₂/largely crystalline HfO₂ with an oxide layer of 75% Ba and 25% Cs", "family": "dipole layers between amorphous silica and largely crystalline hafnia", "design": {"dopant": "Ba", "codopant": "Cs", "share": 25}, "added_cations_1e14_per_cm2": {"Ba": 5.44, "Cs": 1.81}, "method": "Learned potentials made this structure. NEP89 quenched the two films, and PET-MAD relaxed them, and then, with every mass set to 25 u, melted the middle of the stack at 5000 K, held it at 3200 K for 4.5 ps, cooled it to 1400 K in 9 ps and then to 100 K, and relaxed it. r²SCAN at 500 eV (PAW, Γ point, dipole correction) then relaxed it for up to 12 steps, towards 0.12 eV/Å. Atoms tagged 0 stayed where the potentials put them, and those tagged 2 moved as one body. The undoped stacks' and crystalline oxides' values were calculated beforehand in the DFT code, with the same PAW files. A threshold shift is the vacuum step of a blank, which is the same stack with a layer of HfO₂, less this stack's.", "check_against_measurements": "This method missed its check: for six elements, differences between mean shifts were 0.32 V off, where 0.25 was allowed and predicting no change gives 0.44. That supports a large change's direction, and not its size. The other quantities are unchecked. No measured shift was compared for Ba. No measured shift was compared for Cs.", "limits": "There is no silicon channel, gate metal or fixed charge, and the layer was put at the interface by hand. The potentials have no explicit long-range electrostatics. PET-MAD's energies favour large dipoles more than r²SCAN's do, so it probably exaggerates differences between layers. The slab's free faces can set its gap. The melt's height is fixed by an assumed volume for each oxide, which the added thickness mostly repeats.", "note": "This is one small glass. Its step scatters from glass to glass by 0.6 to 1.2 V, depending on the layer, so only the mean of many is a prediction. A state's shares are as the DFT code divides it among the atoms, and another division would give other shares.", "zero_of_the_shifts": "The blank only adds HfO₂ to HfO₂, which should shift nothing, yet its vacuum step lies 0.26 ± 0.05 V from that of the stack with no layer, for an unknown cause. So the zero of these shifts is unsure by about that much, and those from the blank were mostly more negative than the measured ones.", "threshold_shift_of_all_cells_V": {"mean": -1.542, "standard_error": 0.089, "cells": 127, "mean_from_the_stack_with_no_layer": -1.273}, "r2SCAN": {"vacuum_step_hafnia_less_silica_eV": 1.323, "slab_gap_eV": 2.938, "highest_filled_state_shares": {"O": 0.95, "Si": 0.0, "Hf": 0.05, "Ba": 0.0, "Cs": 0.0}, "lowest_empty_state_shares": {"O": 0.69, "Si": 0.24, "Hf": 0.0, "Ba": 0.05, "Cs": 0.02}, "threshold_shift_V": -1.87, "largest_force_left_eV_per_angstrom": 0.048, "dopants": {"Ba": {"effective_coordination_number": 5.4, "oxygen_bond_angstrom": 2.707, "share_of_its_oxygens_on_Si": 0.31, "share_of_its_oxygens_on_Hf": 0.69}, "Cs": {"effective_coordination_number": 6.8, "oxygen_bond_angstrom": 3.209, "share_of_its_oxygens_on_Si": 0.6, "share_of_its_oxygens_on_Hf": 0.6}}, "Si_O_Si_bridges": 44, "oxygens_on_one_Si": 8, "O_O_bonds": 0}, "structure_from_the_learned_potentials": {"cell_angstrom": [10.5, 10.5, 30.0], "elements": "O O Si Si O O O O O Si O O O Si Si Si O O Si O Si O O Si O Si O Si O O O O O O O Si Si O Si O Si Si Si O O O Si Si O Si O O O O Si O O Si O O O O O O Si O O O O O Si O Hf O O O O Hf Hf Hf O O O O O Hf O Hf O Hf O O O O Hf Hf O O Hf O O O Hf Hf Hf O O O O Hf O O Hf O O Hf Hf O O O O O O O O Hf O Hf O O O O Hf O O O Hf Hf O Hf O O Hf O O O Ba Ba Ba Cs O O Ba Ba O Ba Cs O O", "tags": "010111000101001111101011001110110110000000100001010000011011101101010011221212221111212121112222121211121222112221121122122111121112122122211212111111111111111", "positions_angstrom": [[4.548, 9.423, 6.288], [9.824, 3.486, 9.372], [1.286, 8.733, 8.897], [0.599, 2.533, 9.769], [3.826, 8.538, 13.278], [3.756, 1.434, 10.952], [8.358, 1.677, 8.458], [8.595, 7.397, 7.752], [8.01, 4.345, 7.563], [4.36, 5.424, 10.092], [7.079, 8.586, 5.798], [0.257, 1.457, 10.91], [4.397, 6.359, 8.675], [4.321, 5.8, 7.178], [6.354, 5.531, 12.513], [2.685, 4.735, 14.468], [9.821, 9.956, 12.079], [6.047, 2.579, 15.581], [9.187, 6.094, 11.557], [0.946, 1.65, 8.44], [9.365, 7.433, 9.133], [2.76, 8.645, 8.21], [5.97, 1.453, 9.709], [4.543, 7.411, 14.154], [8.089, 6.135, 5.572], [7.242, 4.876, 6.219], [8.953, 8.79, 9.915], [4.44, 2.218, 9.777], [1.777, 4.423, 15.738], [6.336, 0.711, 5.316], [5.59, 5.836, 11.089], [2.923, 5.74, 10.849], [6.229, 2.314, 7.356], [6.069, 4.156, 13.347], [2.0, 4.454, 13.006], [0.662, 1.818, 6.829], [0.393, 9.435, 6.222], [3.767, 2.085, 8.29], [6.037, 2.273, 5.758], [2.039, 2.406, 6.254], [8.977, 3.139, 8.027], [6.831, 1.205, 8.356], [0.76, 0.021, 11.503], [0.237, 0.528, 5.923], [6.647, 10.227, 7.735], [4.456, 2.57, 5.617], [3.451, 2.866, 6.873], [8.621, 8.99, 11.512], [1.895, 8.942, 5.78], [1.687, 4.838, 11.472], [9.952, 2.892, 6.744], [6.951, 3.549, 5.246], [3.434, 4.455, 7.155], [9.718, 8.455, 5.629], [8.378, 7.651, 6.164], [3.345, 6.248, 14.431], [1.63, 3.594, 10.429], [3.227, 8.516, 6.636], [7.167, 9.514, 11.768], [7.969, 5.284, 12.264], [1.727, 0.046, 12.734], [3.613, 6.975, 6.308], [5.869, 6.758, 13.421], [4.623, 3.847, 9.896], [6.135, 9.835, 6.238], [8.821, 6.179, 9.99], [0.512, 7.299, 9.074], [0.209, 5.537, 11.664], [0.296, 9.447, 7.835], [5.799, 5.492, 6.612], [5.445, 3.879, 14.865], [1.393, 9.542, 10.302], [1.503, 0.112, 23.224], [5.338, 8.866, 22.745], [10.136, 0.407, 18.851], [0.134, 0.116, 24.697], [8.867, 2.529, 20.508], [9.34, 1.861, 24.324], [1.502, 7.112, 23.223], [9.34, 8.86, 24.327], [1.13, 5.873, 18.392], [3.707, 5.14, 19.534], [7.176, 1.801, 18.332], [6.859, 0.049, 21.017], [5.383, 7.115, 24.703], [5.426, 5.587, 20.614], [8.194, 0.111, 24.752], [0.219, 1.944, 20.18], [2.614, 1.862, 22.94], [4.627, 5.348, 17.655], [0.17, 3.291, 18.582], [6.509, 3.819, 21.108], [0.135, 7.114, 24.697], [8.194, 3.612, 24.751], [4.087, 8.86, 24.328], [6.751, 7.112, 23.229], [5.01, 0.324, 16.751], [0.087, 5.368, 22.74], [1.756, 3.216, 17.441], [7.862, 1.862, 22.941], [9.088, 7.458, 18.438], [5.154, 8.056, 15.511], [5.352, 2.011, 17.579], [1.502, 3.612, 23.223], [4.35, 8.891, 17.081], [8.194, 7.111, 24.754], [5.383, 0.114, 24.702], [7.863, 5.363, 22.94], [3.876, 3.454, 17.347], [2.425, 6.903, 19.579], [7.865, 8.861, 22.941], [5.383, 3.614, 24.703], [4.086, 5.361, 24.329], [6.221, 5.358, 18.746], [1.661, 3.172, 21.03], [4.087, 1.86, 24.33], [5.403, 8.953, 20.587], [1.196, 7.038, 21.08], [0.088, 8.866, 22.74], [5.336, 5.366, 22.746], [5.719, 8.957, 18.602], [0.134, 3.613, 24.695], [2.942, 3.613, 24.751], [6.686, 7.152, 21.09], [1.39, 0.421, 21.093], [1.201, 10.433, 17.594], [4.914, 2.089, 19.6], [6.752, 0.111, 23.23], [2.227, 1.559, 18.836], [5.599, 5.141, 15.841], [4.174, 7.346, 20.603], [2.942, 0.111, 24.752], [0.194, 7.388, 17.376], [0.087, 1.867, 22.738], [2.616, 8.862, 22.937], [3.965, 10.266, 20.682], [9.339, 5.362, 24.325], [6.751, 3.612, 23.229], [5.336, 1.867, 22.745], [3.163, 1.544, 20.659], [10.388, 6.686, 15.619], [2.941, 7.112, 24.75], [6.954, 1.983, 20.349], [2.615, 5.362, 22.939], [10.399, 9.358, 16.527], [3.667, 7.08, 17.694], [7.991, 9.856, 17.451], [9.725, 8.966, 20.52], [9.63, 5.23, 20.274], [8.646, 4.445, 16.405], [1.385, 1.625, 16.363], [3.876, 3.602, 14.473], [3.246, 0.929, 14.505], [0.941, 8.268, 14.107], [2.652, 9.599, 16.32], [4.619, 9.494, 11.073], [7.912, 1.959, 12.2], [9.129, 7.57, 12.234], [1.548, 8.604, 18.642]]}, "structure_after_r2SCAN": {"cell_angstrom": [10.5, 10.5, 30.0], "elements": "O O Si Si O O O O O Si O O O Si Si Si O O Si O Si O O Si O Si O Si O O O O O O O Si Si O Si O Si Si Si O O O Si Si O Si O O O O Si O O Si O O O O O O Si O O O O O Si O Hf O O O O Hf Hf Hf O O O O O Hf O Hf O Hf O O O O Hf Hf O O Hf O O O Hf Hf Hf O O O O Hf O O Hf O O Hf Hf O O O O O O O O Hf O Hf O O O O Hf O O O Hf Hf O Hf O O Hf O O O Ba Ba Ba Cs O O Ba Ba O Ba Cs O O", "tags": "010111000101001111101011001110110110000000100001010000011011101101010011221212221111212121112222121211121222112221121122122111121112122122211212111111111111111", "positions_angstrom": [[4.548, 9.423, 6.288], [9.832, 3.474, 9.366], [1.286, 8.733, 8.897], [0.611, 2.53, 9.775], [3.986, 8.399, 13.152], [3.756, 1.414, 10.933], [8.358, 1.677, 8.458], [8.595, 7.397, 7.752], [8.01, 4.345, 7.563], [4.425, 5.407, 10.079], [7.079, 8.586, 5.798], [0.319, 1.459, 10.931], [4.397, 6.359, 8.675], [4.321, 5.8, 7.178], [6.475, 5.424, 12.404], [2.815, 4.623, 14.373], [9.898, 9.921, 12.07], [6.16, 2.356, 15.291], [9.264, 6.063, 11.529], [0.946, 1.65, 8.44], [9.366, 7.428, 9.139], [2.76, 8.645, 8.21], [5.966, 1.439, 9.697], [4.706, 7.283, 14.046], [8.089, 6.135, 5.572], [7.242, 4.876, 6.219], [8.947, 8.78, 9.915], [4.447, 2.209, 9.778], [1.962, 4.285, 15.663], [6.336, 0.711, 5.316], [5.72, 5.8, 10.981], [3.004, 5.724, 10.847], [6.229, 2.314, 7.356], [6.126, 4.018, 13.128], [2.035, 4.391, 12.95], [0.662, 1.818, 6.829], [0.393, 9.435, 6.222], [3.767, 2.085, 8.29], [6.037, 2.273, 5.758], [2.039, 2.406, 6.254], [8.977, 3.139, 8.027], [6.831, 1.205, 8.356], [0.826, 0.012, 11.508], [0.237, 0.528, 5.923], [6.647, 10.227, 7.735], [4.456, 2.57, 5.617], [3.451, 2.866, 6.873], [8.676, 8.974, 11.529], [1.895, 8.942, 5.78], [1.754, 4.822, 11.436], [9.952, 2.892, 6.744], [6.951, 3.549, 5.246], [3.434, 4.455, 7.155], [9.718, 8.455, 5.629], [8.378, 7.651, 6.164], [3.52, 6.115, 14.304], [1.667, 3.606, 10.36], [3.227, 8.516, 6.636], [7.238, 9.533, 11.815], [8.091, 5.178, 12.202], [1.845, -0.014, 12.69], [3.613, 6.975, 6.308], [6.045, 6.651, 13.323], [4.65, 3.831, 9.859], [6.135, 9.835, 6.238], [8.848, 6.156, 9.969], [0.512, 7.299, 9.074], [0.305, 5.57, 11.589], [0.296, 9.447, 7.835], [5.799, 5.492, 6.612], [5.552, 3.701, 14.666], [1.408, 9.548, 10.275], [1.726, -0.13, 23.012], [5.561, 8.624, 22.533], [10.315, 0.183, 18.684], [0.358, -0.126, 24.485], [9.057, 2.318, 20.32], [9.563, 1.62, 24.112], [1.725, 6.87, 23.011], [9.563, 8.618, 24.115], [1.319, 5.658, 18.218], [3.899, 4.906, 19.344], [7.385, 1.581, 18.118], [7.095, -0.206, 20.786], [5.606, 6.873, 24.491], [5.646, 5.348, 20.415], [8.418, -0.13, 24.541], [0.407, 1.715, 20.027], [2.838, 1.62, 22.728], [4.78, 5.112, 17.484], [0.342, 3.075, 18.425], [6.713, 3.581, 20.886], [0.359, 6.873, 24.486], [8.418, 3.37, 24.539], [4.31, 8.618, 24.116], [6.975, 6.87, 23.017], [5.154, 0.123, 16.608], [0.311, 5.126, 22.528], [1.932, 3.003, 17.314], [8.086, 1.62, 22.729], [9.279, 7.226, 18.225], [5.332, 7.926, 15.388], [5.556, 1.805, 17.4], [1.726, 3.37, 23.012], [4.469, 8.686, 16.961], [8.417, 6.869, 24.542], [5.606, -0.128, 24.49], [8.087, 5.121, 22.728], [4.066, 3.213, 17.144], [2.622, 6.685, 19.397], [8.089, 8.619, 22.729], [5.607, 3.372, 24.491], [4.31, 5.119, 24.117], [6.404, 5.1, 18.518], [1.87, 2.947, 20.819], [4.311, 1.619, 24.118], [5.614, 8.714, 20.399], [1.374, 6.82, 20.866], [0.311, 8.624, 22.529], [5.56, 5.125, 22.534], [5.906, 8.713, 18.406], [0.358, 3.371, 24.484], [3.165, 3.371, 24.539], [6.915, 6.901, 20.863], [1.608, 0.181, 20.878], [1.361, 10.236, 17.43], [5.118, 1.847, 19.391], [6.975, -0.131, 23.018], [2.417, 1.335, 18.637], [5.755, 4.941, 15.65], [4.384, 7.11, 20.396], [3.166, -0.13, 24.54], [0.399, 7.174, 17.198], [0.311, 1.625, 22.526], [2.839, 8.62, 22.725], [4.188, 10.036, 20.472], [9.562, 5.12, 24.114], [6.974, 3.37, 23.017], [5.559, 1.625, 22.533], [3.365, 1.301, 20.47], [10.612, 6.494, 15.426], [3.165, 6.87, 24.538], [7.165, 1.745, 20.147], [2.838, 5.12, 22.727], [10.573, 9.151, 16.35], [3.829, 6.846, 17.478], [8.148, 9.576, 17.276], [9.876, 8.73, 20.354], [9.825, 5.011, 20.115], [8.733, 4.363, 16.438], [1.536, 1.441, 16.19], [3.979, 3.471, 14.274], [3.464, 0.803, 14.462], [1.167, 8.181, 14.038], [2.802, 9.402, 16.106], [4.707, 9.495, 11.056], [8.085, 1.843, 12.611], [9.154, 7.533, 12.202], [1.779, 8.401, 18.43]]}, "run_times": ["melt and quench of 2 cells with the learned potential PET-MAD, 64 runs (159 atoms): 1,975 to 6,452 s each on 4 vCPUs (AMD EPYC, Intel Xeon).", "r²SCAN relaxation, 127 runs (159 atoms): 155 to 1,009 s each on 16 vCPUs (AMD EPYC, Intel Xeon).", "HSE06 single point, 4 runs (159 atoms): 439 to 896 s each on 16 vCPUs (AMD EPYC, Intel Xeon).", "r²SCAN relaxation (159 atoms): 468 s on 16 vCPUs (AMD EPYC)."]}